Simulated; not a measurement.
{"material": "amorphous Al₅₈Si₂₂Sr₂₀ oxide", "nominal_atomic_percent": {"Al": 23.11, "O": 60.16, "Si": 8.76, "Sr": 7.97}, "how_its_cells_were_made": "The learned potential PET-MAD-S 1.6 cooled 6 melts of about 102 atoms (starting temperature 3700 to 4500 K) at 81 to 99 K/ps, with its pressure corrected to DFT's, to 45% of their starting temperature, and then to 300 K in a few ps. VASP, in r²SCAN+rVV10 without spin, then relaxed each glass's atoms and volume at 0 K. Springs kept the hot anions from pairing. So fast a quench leaves more disorder than a real glass has, and the composition may really crystallise or unmix.", "cell": "Number 4 of 6. One cell's values scatter about the glass's.", "atoms_in_the_cell": {"Al": 24, "O": 62, "Si": 9, "Sr": 8}, "structure": {"method": "A learned potential's quench, last relaxed in r²SCAN+rVV10 by our DFT code.", "cubic_cell_side_angstrom": 11.193, "positions_angstrom": {"Al": [[5.88, 8.92, 2.98], [0.55, 9.97, 4.45], [4.63, 0.38, 7.79], [2.16, 8.57, 6.45], [8.29, 5.69, 10.85], [7.78, 6.5, 2.52], [3.13, 5.93, 10.43], [7.66, 0.72, 8.35], [10.17, 0.2, 10.23], [10.59, 10.19, 1.76], [5.93, 8.68, 8.7], [4.54, 3.39, 10.98], [10.41, 7.58, 6.06], [9.33, 0.77, 5.72], [0.98, 6.47, 8.36], [9.01, 8.45, 3.82], [11.05, 4.76, 10.42], [1.69, 3.79, 3.51], [8.26, 9.22, 7.03], [10.06, 5.35, 4.11], [11.17, 9.35, 8.57], [7.81, 0.07, 2.95], [10.97, 7.58, 10.92], [0.56, 1.67, 5.85]], "O": [[6.3, 10.51, 2.64], [9.9, 9.64, 9.88], [4.54, 10.9, 6.15], [9.45, 6.72, 3.1], [5.53, 4.46, 7.87], [5.15, 8.66, 4.56], [0.73, 3.27, 10.68], [5.48, 2.58, 9.75], [7.43, 5.33, 9.39], [8.45, 11.01, 7.01], [1.42, 2.89, 1.95], [7.72, 9.57, 0.16], [1.43, 9.8, 7.53], [5.59, 3.38, 1.2], [7.74, 8.72, 8.79], [10.99, 0.07, 5.37], [1.63, 1.3, 7.16], [0.73, 10.5, 2.82], [7.27, 5.96, 1.0], [3.85, 8.41, 6.83], [8.32, 0.88, 4.36], [0.96, 7.27, 6.75], [7.36, 1.51, 1.85], [9.16, 10.01, 2.83], [4.66, 1.46, 2.72], [6.28, 9.06, 6.9], [3.19, 2.17, 0.06], [8.45, 8.23, 5.55], [3.25, 0.03, 8.79], [0.49, 6.07, 0.22], [0.44, 5.01, 3.49], [7.39, 8.07, 3.12], [8.91, 4.06, 3.61], [0.46, 11.16, 9.22], [10.44, 0.42, 0.73], [10.02, 8.76, 7.36], [7.27, 2.35, 7.84], [6.76, 5.56, 3.63], [10.74, 8.48, 4.49], [5.67, 6.96, 8.34], [6.36, 3.04, 3.77], [2.49, 5.88, 8.88], [4.72, 2.06, 7.3], [0.58, 7.92, 9.39], [7.38, 4.41, 5.83], [10.92, 5.31, 8.76], [10.14, 2.24, 6.3], [4.86, 5.23, 10.3], [2.05, 9.22, 4.86], [2.96, 4.55, 0.39], [3.29, 4.44, 3.63], [9.97, 5.9, 5.76], [3.15, 7.33, 0.27], [6.1, 11.04, 8.67], [9.17, 7.31, 10.59], [9.46, 4.43, 11.07], [8.77, 0.97, 9.65], [5.15, 8.75, 10.26], [5.04, 8.01, 1.75], [11.04, 8.66, 1.07], [3.69, 10.01, 0.77], [1.54, 2.45, 4.65]], "Si": [[5.78, 2.88, 8.19], [5.98, 2.29, 2.35], [1.99, 3.2, 0.46], [8.52, 8.82, 10.25], [4.89, 9.34, 5.99], [4.23, 8.56, 0.42], [7.41, 4.18, 4.27], [1.77, 0.1, 8.2], [5.87, 5.55, 9.03]], "Sr": [[9.73, 2.69, 1.55], [9.14, 4.11, 7.47], [6.35, 6.64, 5.88], [1.13, 7.2, 2.53], [4.09, 2.39, 4.96], [4.77, 5.53, 2.09], [2.62, 0.49, 1.94], [5.91, 11.15, 0.1]]}}, "density": {"method": "The volume that VASP's r²SCAN+rVV10 gave after the learned potential's quench.", "known_error": "It was 4% from the measured density (root mean square) in 45 oxide glasses and dense films.", "g_per_cm3": 3.07}, "thermal_conductivity": {"method": "Calculated by the harmonic theory of Allen and Feldman, in r²SCAN+rVV10 without spin, by our plane-wave PAW DFT code. That relaxed the cell's atoms again at its volume, to 0.003 eV/Å, and found its force constants by perturbation theory, at 500 eV and Γ. They were interpolated to 4×4×4 wavevectors, with the long-ranged forces of the Born charges. A mode's diffusivity sums its couplings to the others by the heat flux, and we gave that sum's delta function a Gaussian's standard deviation of 1.3 meV, which is four spacings of the lower half of the modes. The modes have Bose–Einstein statistics, and the structure is frozen at every temperature. Anharmonicity, the long free paths of sound waves, any electrons' heat and a film's interfaces are left out.", "known_error": "It usually reads low, and it failed its check on films. For about 55 bulk oxide glasses at room temperature, it gave a median 0.8 of the measured value, and 0.65 to 1.1 for eight in ten. About a quarter of those were measured as diffusivities, which we multiplied by our own heat capacities. For 19 oxide and nitride films the median was 0.8 too, but that range was 0.5 to 1.6, and it predicted the changes between one laboratory's films no better than assuming none. In–Zn and In–Ga–Zn oxides read 0.45 to 0.75, and no oxide of Hf or Zr could be checked. Other temperatures are nearly unchecked, and the cold values can be much lower still, as Si₃N₄'s was at 100 K.", "at_300_k_w_per_m_k": 0.842, "along_x_y_and_z_at_300_k_w_per_m_k": [0.831, 0.801, 0.896], "by_temperature_w_per_m_k": {"100 K": 0.415, "150 K": 0.581, "200 K": 0.697, "250 K": 0.781, "300 K": 0.842, "400 K": 0.924, "500 K": 0.972, "600 K": 1.0}}, "dielectric_response": {"method": "Perturbation theory in r²SCAN+rVV10 by our DFT code, on a shifted 2×2×2 mesh, with the ions' part from the harmonic modes at Γ. One soft mode can dominate that part in a cell.", "known_error": "These weren't themselves checked against measurements. In 356 oxide cells both constants were a median 2% above those of a method in VASP, whose static constant erred by about 25% against measured oxides. That one was 1.6 to 1.8 times too high for five of nine films with much La or Zr, and only 0.4 to 0.6 of the four highest measured constants, those of Nb₂O₅, SrTa₂O₆, LaLuO₃ and a bismuth borate.", "electronic_dielectric_constant": 2.57, "static_dielectric_constant": 7.53, "mean_born_charges_e": {"Al": 2.58, "O": -1.75, "Si": 3.01, "Sr": 2.45}}, "run_times": ["r²SCAN+rVV10 relaxation, perturbation theory with a field and Allen–Feldman sums in our DFT code (103 atoms): 410 s on 16 vCPUs (AMD EPYC)."]}